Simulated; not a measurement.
{"material": "amorphous SiO₂/largely crystalline HfO₂ with an oxide layer of 75% Ag and 25% Ti", "family": "dipole layers between amorphous silica and largely crystalline hafnia", "design": {"dopant": "Ag", "codopant": "Ti", "share": 25}, "added_cations_1e14_per_cm2": {"Ag": 5.44, "Ti": 1.81}, "method": "Learned potentials made this structure. NEP89 quenched the two films, and PET-MAD relaxed them, and then, with every mass set to 25 u, melted the middle of the stack at 5000 K, held it at 3200 K for 4.5 ps, cooled it to 1400 K in 9 ps and then to 100 K, and relaxed it. r²SCAN at 500 eV (PAW, Γ point, dipole correction) then relaxed it for up to 12 steps, towards 0.12 eV/Å. Atoms tagged 0 stayed where the potentials put them, and those tagged 2 moved as one body. The undoped stacks' and crystalline oxides' values were calculated beforehand in the DFT code, with the same PAW files. A threshold shift is the vacuum step of a blank, which is the same stack with a layer of HfO₂, less this stack's.", "check_against_measurements": "This method missed its check: for six elements, differences between mean shifts were 0.32 V off, where 0.25 was allowed and predicting no change gives 0.44. That supports a large change's direction, and not its size. The other quantities are unchecked. No measured shift was compared for Ag. Measured with Ti alone, in other stacks: about +0.25 V for 1 nm of its oxide (Maeng et al., Applied Physics Letters 96, 082905, 2010).", "limits": "There is no silicon channel, gate metal or fixed charge, and the layer was put at the interface by hand. The potentials have no explicit long-range electrostatics. PET-MAD's energies favour large dipoles more than r²SCAN's do, so it probably exaggerates differences between layers. The slab's free faces can set its gap. The melt's height is fixed by an assumed volume for each oxide, which the added thickness mostly repeats.", "note": "This is one small glass. Its step scatters from glass to glass by 0.6 to 1.2 V, depending on the layer, so only the mean of many is a prediction. A state's shares are as the DFT code divides it among the atoms, and another division would give other shares.", "zero_of_the_shifts": "The blank only adds HfO₂ to HfO₂, which should shift nothing, yet its vacuum step lies 0.26 ± 0.05 V from that of the stack with no layer, for an unknown cause. So the zero of these shifts is unsure by about that much, and those from the blank were mostly more negative than the measured ones.", "threshold_shift_of_all_cells_V": {"mean": -0.882, "standard_error": 0.079, "cells": 122, "mean_from_the_stack_with_no_layer": -0.603}, "r2SCAN": {"vacuum_step_hafnia_less_silica_eV": 0.3, "slab_gap_eV": 2.329, "highest_filled_state_shares": {"O": 0.42, "Si": 0.0, "Hf": 0.02, "Ag": 0.54, "Ti": 0.01}, "lowest_empty_state_shares": {"O": 0.38, "Si": 0.03, "Hf": 0.02, "Ag": 0.42, "Ti": 0.15}, "threshold_shift_V": -2.002, "largest_force_left_eV_per_angstrom": 0.116, "dopants": {"Ag": {"effective_coordination_number": 3.3, "oxygen_bond_angstrom": 2.319, "share_of_its_oxygens_on_Si": 0.53, "share_of_its_oxygens_on_Hf": 0.63}, "Ti": {"effective_coordination_number": 3.85, "oxygen_bond_angstrom": 1.828, "share_of_its_oxygens_on_Si": 0.38, "share_of_its_oxygens_on_Hf": 0.5}}, "Si_O_Si_bridges": 43, "oxygens_on_one_Si": 9, "O_O_bonds": 0}, "structure_from_the_learned_potentials": {"cell_angstrom": [10.5, 10.5, 28.0], "elements": "O O O O O Si Si Si Si O Si Si O O O O O O O O Si Si O O Si Si O O O O Si O O Si Si O O Si O O Si Si Si Si O Si O O O O O O Si Si O O O Si O O O O O Si O O O O O Si O O Hf O Hf Hf Hf Hf O O O O O O O O O O O Hf O O O O O O O O O O O O O O Hf Hf Hf O O O O O Hf Hf Hf O O O O O Hf Hf Hf Hf Hf Hf O Hf O Hf Hf O O O O O Hf Hf O O Hf O O O Ag Ti Ag Ag O O O Ti Ag O Ag O Ag O O", "tags": "011010011110010011100101011000111100001111111011100001110000000000111001221111211121211221222121121212211212212121211212122122221122111121222112111111111111111", "positions_angstrom": [[1.5, 6.109, 8.346], [1.718, 4.653, 10.686], [0.162, 2.644, 10.518], [9.453, 1.032, 5.019], [10.14, 8.428, 12.019], [4.208, 8.184, 6.024], [9.647, 2.476, 5.814], [8.614, 8.226, 12.68], [0.672, 8.975, 10.904], [4.891, 8.406, 11.291], [7.15, 3.664, 9.12], [3.072, 6.487, 8.212], [7.533, 4.379, 7.715], [3.135, 6.564, 12.276], [8.498, 3.562, 5.4], [2.8, 2.696, 7.338], [8.613, 9.174, 13.974], [6.353, 2.518, 12.519], [2.25, 8.649, 11.041], [9.347, 2.106, 7.377], [7.524, 4.675, 6.129], [0.114, 4.509, 10.601], [7.769, 8.031, 7.457], [2.243, 1.493, 9.598], [6.704, 9.218, 7.487], [0.124, 6.823, 8.691], [7.509, 8.616, 11.467], [3.265, 4.152, 5.254], [8.193, 6.123, 5.744], [9.105, 8.671, 5.217], [1.432, 1.55, 10.962], [6.091, 0.233, 10.632], [9.035, 0.73, 9.552], [5.423, 1.316, 9.639], [9.963, 10.041, 5.53], [0.976, 9.902, 5.011], [5.645, 8.907, 6.302], [2.952, 1.328, 8.202], [6.478, 2.24, 8.818], [2.137, 2.116, 12.254], [5.409, 3.371, 11.54], [3.492, 7.595, 11.088], [9.111, 1.97, 10.598], [7.775, 2.248, 13.372], [9.94, 5.551, 9.504], [2.338, 2.895, 5.781], [8.719, 1.642, 12.097], [3.633, 6.754, 9.704], [6.211, 4.329, 10.35], [3.351, 7.867, 7.377], [0.69, 3.065, 5.649], [9.98, 10.101, 7.152], [4.397, 5.188, 5.892], [6.198, 9.096, 10.606], [6.112, 8.872, 8.99], [4.41, 4.243, 12.42], [5.934, 4.643, 5.689], [2.359, 10.478, 5.626], [3.961, 5.355, 7.46], [3.424, 9.337, 5.204], [2.252, 0.192, 7.258], [2.692, 1.472, 5.031], [4.458, 0.77, 8.466], [8.807, 7.499, 6.35], [10.143, 7.243, 7.214], [4.354, 6.725, 5.277], [0.19, 8.206, 9.542], [8.484, 3.325, 9.963], [4.604, 2.333, 10.595], [9.003, 0.622, 7.934], [7.481, 0.161, 7.504], [0.643, 0.117, 11.039], [3.913, 5.164, 22.56], [5.063, 3.413, 22.985], [5.845, 7.019, 17.442], [0.173, 3.685, 17.372], [8.351, 9.88, 15.908], [9.851, 4.987, 13.985], [10.312, 3.422, 22.989], [8.656, 0.742, 17.302], [4.578, 8.399, 18.26], [1.59, 5.188, 17.2], [2.62, 3.42, 22.936], [6.645, 3.5, 19.288], [5.383, 5.164, 21.171], [1.363, 2.07, 17.135], [9.071, 3.276, 18.541], [5.382, 8.666, 21.169], [10.309, 10.421, 22.984], [0.362, 7.065, 16.948], [7.867, 10.42, 22.935], [7.909, 8.67, 20.977], [5.384, 1.667, 21.166], [3.722, 0.234, 18.565], [2.618, 10.417, 22.932], [8.489, 6.682, 13.147], [10.176, 3.772, 15.524], [2.662, 1.672, 20.977], [6.115, 1.744, 17.447], [2.66, 8.671, 20.972], [6.825, 8.905, 16.802], [5.06, 10.416, 22.982], [5.057, 6.914, 22.984], [4.431, 5.606, 17.998], [2.657, 8.856, 18.868], [1.248, 10.422, 21.459], [7.75, 1.69, 18.76], [7.911, 5.168, 20.98], [10.308, 6.918, 22.985], [2.136, 8.312, 16.93], [7.866, 6.923, 22.935], [4.587, 3.465, 15.667], [6.501, 3.416, 21.46], [2.336, 1.682, 18.807], [1.251, 3.423, 21.461], [1.331, 3.514, 19.346], [6.811, 6.761, 19.234], [7.912, 1.672, 20.978], [6.673, 0.026, 19.35], [7.87, 3.42, 22.936], [5.332, 3.684, 17.459], [3.91, 8.665, 22.558], [9.161, 8.669, 22.563], [7.994, 5.12, 18.855], [6.497, 6.916, 21.46], [9.164, 5.168, 22.564], [2.616, 6.921, 22.928], [3.916, 1.666, 22.56], [1.369, 10.377, 19.329], [2.701, 5.095, 18.847], [6.499, 10.417, 21.459], [0.132, 8.671, 21.173], [9.646, 5.795, 17.953], [3.731, 3.209, 18.581], [7.589, 1.139, 14.517], [6.836, 5.162, 17.138], [9.164, 1.671, 22.564], [5.486, 10.269, 17.747], [0.134, 1.675, 21.173], [2.662, 5.166, 20.975], [1.246, 6.92, 21.456], [4.766, 7.254, 15.636], [2.747, 8.957, 14.092], [0.132, 5.17, 21.171], [5.186, 1.484, 14.777], [3.549, 8.631, 15.62], [2.625, 0.465, 13.496], [0.567, 8.694, 14.335], [4.474, 10.154, 15.922], [9.753, 8.69, 16.628], [1.741, 6.986, 19.236], [2.602, 4.801, 12.308], [7.345, 5.578, 11.759], [8.227, 3.729, 13.781], [2.396, 3.026, 15.185], [0.012, 6.523, 15.129], [4.882, 5.369, 14.509], [1.491, 4.636, 13.632], [9.89, 4.708, 11.966]]}, "structure_after_r2SCAN": {"cell_angstrom": [10.5, 10.5, 28.0], "elements": "O O O O O Si Si Si Si O Si Si O O O O O O O O Si Si O O Si Si O O O O Si O O Si Si O O Si O O Si Si Si Si O Si O O O O O O Si Si O O O Si O O O O O Si O O O O O Si O O Hf O Hf Hf Hf Hf O O O O O O O O O O O Hf O O O O O O O O O O O O O O Hf Hf Hf O O O O O Hf Hf Hf O O O O O Hf Hf Hf Hf Hf Hf O Hf O Hf Hf O O O O O Hf Hf O O Hf O O O Ag Ti Ag Ag O O O Ti Ag O Ag O Ag O O", "tags": "011010011110010011100101011000111100001111111011100001110000000000111001221111211121211221222121121212211212212121211212122122221122111121222112111111111111111", "positions_angstrom": [[1.5, 6.109, 8.346], [1.67, 4.786, 10.656], [0.147, 2.753, 10.451], [9.453, 1.032, 5.019], [10.134, 8.51, 11.963], [4.208, 8.184, 6.024], [9.647, 2.476, 5.814], [8.602, 8.459, 12.637], [0.699, 9.061, 10.887], [4.898, 8.419, 11.276], [7.106, 3.706, 9.113], [3.072, 6.487, 8.212], [7.533, 4.379, 7.715], [3.144, 6.604, 12.267], [8.498, 3.562, 5.4], [2.8, 2.696, 7.338], [8.592, 9.547, 13.806], [6.359, 2.622, 12.338], [2.266, 8.694, 10.977], [9.347, 2.106, 7.377], [7.524, 4.675, 6.129], [0.073, 4.628, 10.569], [7.769, 8.031, 7.457], [2.216, 1.512, 9.575], [6.704, 9.218, 7.487], [0.143, 6.88, 8.69], [7.519, 8.733, 11.385], [3.265, 4.152, 5.254], [8.193, 6.123, 5.744], [9.105, 8.671, 5.217], [1.421, 1.68, 10.938], [6.033, 0.281, 10.629], [9.049, 0.779, 9.553], [5.398, 1.364, 9.631], [9.963, 10.041, 5.53], [0.976, 9.902, 5.011], [5.645, 8.907, 6.302], [2.952, 1.328, 8.202], [6.473, 2.263, 8.814], [2.108, 2.431, 12.144], [5.345, 3.476, 11.433], [3.488, 7.624, 11.073], [9.114, 2.06, 10.559], [7.769, 2.551, 13.235], [9.897, 5.621, 9.439], [2.338, 2.895, 5.781], [8.771, 1.818, 12.084], [3.644, 6.766, 9.695], [6.144, 4.429, 10.259], [3.351, 7.867, 7.377], [0.69, 3.065, 5.649], [9.98, 10.101, 7.152], [4.397, 5.188, 5.892], [6.173, 9.154, 10.585], [6.091, 8.903, 8.974], [4.371, 4.318, 12.347], [5.934, 4.643, 5.689], [2.359, 10.478, 5.626], [3.961, 5.355, 7.46], [3.424, 9.337, 5.204], [2.252, 0.192, 7.258], [2.692, 1.472, 5.031], [4.458, 0.77, 8.466], [8.807, 7.499, 6.35], [10.143, 7.243, 7.214], [4.354, 6.725, 5.277], [0.224, 8.287, 9.505], [8.441, 3.391, 9.948], [4.544, 2.409, 10.518], [9.003, 0.622, 7.934], [7.481, 0.161, 7.504], [0.69, 0.216, 11.094], [3.858, 5.893, 22.3], [5.008, 4.142, 22.725], [5.826, 7.724, 17.226], [0.1, 4.364, 17.238], [8.348, 10.466, 15.732], [9.798, 5.411, 13.892], [10.258, 4.152, 22.729], [8.611, 1.325, 17.151], [4.535, 9.116, 18.0], [1.583, 5.809, 16.944], [2.566, 4.15, 22.676], [6.584, 4.227, 19.018], [5.329, 5.894, 20.911], [1.29, 2.753, 16.915], [9.028, 3.963, 18.417], [5.328, 9.395, 20.909], [10.255, 11.151, 22.724], [0.4, 7.648, 16.674], [7.813, 11.15, 22.674], [7.855, 9.399, 20.717], [5.33, 2.397, 20.906], [3.661, 0.949, 18.199], [2.564, 11.147, 22.672], [8.385, 6.948, 13.178], [9.832, 4.323, 15.486], [2.608, 2.402, 20.716], [6.084, 2.46, 17.16], [2.606, 9.401, 20.712], [6.787, 9.565, 16.588], [5.006, 11.146, 22.721], [5.003, 7.644, 22.724], [4.411, 6.318, 17.78], [2.614, 9.562, 18.598], [1.194, 11.152, 21.198], [7.689, 2.378, 18.515], [7.857, 5.898, 20.719], [10.254, 7.648, 22.725], [2.136, 8.942, 16.666], [7.812, 7.652, 22.675], [4.68, 4.269, 15.374], [6.447, 4.146, 21.199], [2.316, 2.384, 18.568], [1.197, 4.152, 21.201], [1.301, 4.226, 19.104], [6.793, 7.479, 18.993], [7.858, 2.401, 20.718], [6.557, 0.753, 19.086], [7.816, 4.149, 22.676], [5.327, 4.428, 17.215], [3.856, 9.395, 22.297], [9.107, 9.399, 22.302], [7.965, 5.826, 18.623], [6.443, 7.646, 21.2], [9.11, 5.898, 22.303], [2.562, 7.651, 22.668], [3.862, 2.396, 22.3], [1.348, 11.091, 19.07], [2.681, 5.8, 18.603], [6.445, 11.147, 21.199], [0.078, 9.401, 20.912], [9.649, 6.448, 17.73], [3.692, 3.919, 18.287], [7.605, 1.524, 14.45], [6.83, 5.893, 16.898], [9.11, 2.401, 22.304], [5.44, 10.984, 17.448], [0.08, 2.404, 20.913], [2.607, 5.896, 20.714], [1.192, 7.65, 21.196], [4.799, 7.859, 15.382], [2.687, 9.32, 13.819], [0.078, 5.9, 20.91], [5.085, 2.202, 14.645], [3.54, 9.177, 15.35], [2.697, 1.013, 13.665], [0.523, 9.49, 14.202], [4.418, 10.773, 15.585], [9.823, 9.3, 16.354], [1.695, 7.688, 18.955], [2.529, 4.829, 12.287], [7.163, 5.664, 11.936], [8.103, 4.075, 13.558], [2.55, 3.554, 15.21], [0.068, 7.01, 14.879], [5.039, 6.086, 14.041], [1.396, 4.827, 13.606], [9.835, 4.918, 11.902]]}, "run_times": ["melt and quench of 2 cells with the learned potential PET-MAD, 64 runs (159 atoms): 2,038 to 5,096 s each on 4 vCPUs (AMD EPYC, Intel Xeon).", "r²SCAN relaxation, 122 runs (159 atoms): 91 to 1,051 s each on 16 vCPUs (AMD EPYC, Intel Xeon).", "HSE06 single point, 4 runs (159 atoms): 439 to 852 s each on 16 vCPUs (AMD EPYC, Intel Xeon)."]}